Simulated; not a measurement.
{"formula": "NaTlTiCl6", "space_group": "P312", "property": "orbital make-up of the electronic states", "method": {"name": "r²SCAN+rVV10, with Löwdin's projections of the states", "program": "our DFT code", "known_error": "In our tests on 61 crystals, our DFT code and VASP agreed within 0.05 eV on a centre and 1 point on a share nine times in ten, but another choice of orbitals often changes a share by 10 to 60% of itself, and typically moves a centre by 0.1 eV, or by 0.3 for an early metal's d and 0.7 for a metal's p."}, "notes": ["Our DFT code projects the states on free atoms' orbitals, made orthogonal by Löwdin's method, and our own script averages over energy, so counts and shares are approximate.", "A shell's centre is the mean energy of the middle 80% of its filled states, over all its element's atoms, and its marks are the means around their 10% and 90% points. Its count includes its share of the bonds, so a formally empty shell has one too.", "Energies are from the valence-band top, and states are counted down to −17 eV. A shell may have gaps between its marks, so its centre is a mean and needn't be a level. Weight in a distant band can pull a mark far out, and the centre too.", "The shares of the highest filled and the lowest empty state are means over any states that are degenerate with them. Those within 0.3 eV can differ, since a flatter band nearby can outweigh that state.", "The rest of the states lies in shells that aren't named, such as most elements' outer s, or in no orbital, as between the atoms. Most metals' empty p shells aren't projected on, so their neighbours' counts and shares take in part of that weight.", "These states are calculated without spin–orbit coupling, which would split Tl 6p.", "The remaining notes are on the crystal's structure and ground state.", "The gap of a halide in r²SCAN+rVV10 is typically 25 to 35% too narrow, by our tests."], "structure": {"cell": {"a": 6.79, "c": 6.325}, "sites": [["Na", "1a", 0, 0, 0], ["Tl", "1d", "1/3", "2/3", 0.5], ["Ti", "1e", "2/3", "1/3", 0], ["Cl", "6l", 0.3761, 0.0624, 0.7827]], "relaxed_in": "r²SCAN+rVV10", "starting_structure": "a calculated one from the Alexandria database"}, "values": {"filled_shells": {"Tl 6s": {"electrons_per_atom": 1.9, "centre_eV": -3.01, "lower_mark_eV": -4.7, "upper_mark_eV": -0.4}, "Tl 6p": {"electrons_per_atom": 0.7, "centre_eV": null, "lower_mark_eV": null, "upper_mark_eV": -1.5}, "Ti 3d": {"electrons_per_atom": 2.4, "centre_eV": null, "lower_mark_eV": null, "upper_mark_eV": -2.2}, "Cl 3p": {"electrons_per_atom": 5.4, "centre_eV": -2.25, "lower_mark_eV": -3.7, "upper_mark_eV": -1.0}}, "shares_within_0.3_eV_of_the_valence_band_top_percent": {"Cl 3p": 66, "Tl 6s": 30, "Ti 3d": 1, "the rest": 2}, "shares_within_0.3_eV_of_the_conduction_band_bottom_percent": {"Ti 3d": 81, "Cl 3p": 16, "Tl 6p": 2, "the rest": 2}, "shares_of_the_highest_filled_state_percent": {"Cl 3p": 68, "Tl 6s": 31, "the rest": 1}, "shares_of_the_lowest_empty_state_percent": {"Ti 3d": 83, "Cl 3p": 10, "Tl 6p": 5, "the rest": 2}}, "ground_state": {"method": "r²SCAN+rVV10", "program": "our DFT code", "energy_above_hull_meV_per_atom": 56, "magnetic_order": "none"}, "notes_on_the_results": {"notes": ["Part of Tl 6p lies far down, among the s bands, which pull its lower mark down to −14.5 eV, and can pull its centre too, which comes out at −5.55 eV, so neither is given as a value.", "Part of Ti 3d lies far down, among the s bands, which pull its lower mark down to −8.5 eV, and can pull its centre too, which comes out at −3.26 eV, so neither is given as a value."]}, "run_times": {"this_property": ["Our DFT code, r²SCAN+rVV10 single point with density of states (9 atoms, 100 k-points, 900-point k-mesh for the density of states): 31 s on 16 vCPUs (Intel Xeon)."]}}